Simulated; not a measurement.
{"formula": "Hf3NbC2N2", "space_group": "R-3m", "property": "orbital make-up of the electronic states", "method": {"name": "r²SCAN, with Löwdin's projections of the states", "program": "our DFT code", "known_error": "In our tests on 61 crystals, our DFT code and VASP agreed within 0.05 eV on a centre and 1 point on a share nine times in ten, but another choice of orbitals often changes a share by 10 to 60% of itself, and typically moves a centre by 0.1 eV, or by 0.3 for an early metal's d and 0.7 for a metal's p."}, "notes": ["Our DFT code projects the states on free atoms' orbitals, made orthogonal by Löwdin's method, and our own script averages over energy, so counts and shares are approximate.", "A shell's centre is the mean energy of the middle 80% of its filled states, over all its element's atoms, and its marks are the means around their 10% and 90% points. Its count includes its share of the bonds, so a formally empty shell has one too.", "What a shell has below the lowest energy that is counted, as in the 2s bands of N, O and F, is left out, so its count can be short.", "Energies are from the Fermi level, and states are counted down to −12 eV. A shell may have gaps between its marks, so its centre is a mean and needn't be a level. Weight in a distant band can pull a mark far out, and the centre too.", "Densities of states are of both spins, and are converged to about 5%, except beside narrow peaks and in dips. Those at the Fermi level are averaged over about 0.1 eV, so beside a steep edge they take in its tail.", "The rest of the states lies in shells that aren't named, such as most elements' outer s, or in no orbital, as between the atoms. Most metals' empty p shells aren't projected on, so their neighbours' counts and shares take in part of that weight.", "These states are calculated without spin–orbit coupling, which would split Hf 5d."], "values": {"filled_shells": {"Hf 5d": {"electrons_per_atom": 2.5, "centre_eV": -4.71, "lower_mark_eV": -8.3, "upper_mark_eV": -1.0}, "Nb 4d": {"electrons_per_atom": 3.8, "centre_eV": -4.13, "lower_mark_eV": -9.0, "upper_mark_eV": -0.8}, "C 2p": {"electrons_per_atom": 3.3, "centre_eV": -4.18, "lower_mark_eV": -6.1, "upper_mark_eV": -2.1}, "N 2p": {"electrons_per_atom": 4.2, "centre_eV": -5.63, "lower_mark_eV": -7.3, "upper_mark_eV": -3.6}}, "states_at_the_fermi_level_per_eV_per_atom": 0.28, "mean_states_per_eV_per_atom_in_ranges_from_the_fermi_level": {"−1.5 to 0 eV": 0.19, "−0.3 to 0 eV": 0.29, "0 to 0.3 eV": 0.28, "0 to 1.5 eV": 0.33}, "shares_at_the_fermi_level_percent": {"Hf 5d": 48, "Nb 4d": 25, "C 2p": 13, "N 2p": 10, "the rest": 4}, "states_at_the_fermi_level_per_eV_per_atom_of_its_element": {"Hf 5d": 0.36, "Nb 4d": 0.55, "C 2p": 0.14, "N 2p": 0.11}}, "structure": {"cell": {"a": 3.218, "c": 31.453}, "sites": [["Hf", "3a", 0, 0, 0], ["Hf", "6c", 0, 0, 0.2479], ["Nb", "3b", 0, 0, 0.5], ["C", "6c", 0, 0, 0.1253], ["N", "6c", 0, 0, 0.374]], "relaxed_in": "r²SCAN", "starting_structure": "a calculated one, made by putting other elements into a structure from the Materials Project or the Crystallography Open Database and relaxing it with the learned potential PET-OMat"}, "ground_state": {"method": "r²SCAN", "program": "our DFT code", "energy_above_hull_meV_per_atom": 14, "magnetic_order": "none"}, "notes_on_the_results": {"notes": ["Within 1.5 eV of the Fermi level the density of states, per eV and atom and averaged over about 0.1 eV, is highest (0.39) at the upper end of that range. Within 1.5 eV of the Fermi level it is lowest (0.11) at the lower end of that range."]}, "run_times": {"this_property": ["Our DFT code, r²SCAN single point with density of states (8 atoms, 13×13×13 k-mesh, 24×24×24 k-mesh for the density of states): 50 s on 16 vCPUs (AMD EPYC)."]}}